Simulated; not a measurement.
{"formula": "Sc3Rh2", "space_group": "P4/mmm", "property": "magnetic moments under pressure", "method": {"name": "r²SCAN, from cells of slightly less and more volume with the shape and atoms relaxed, at 0 K", "program": "dft", "known_error": "In our tests of r²SCAN on three strongly magnetic metals, the net moment's fall with pressure was within 12% of the measured one in two of them, but three times too small in YFe₂, and in 29 crystals whose d ln m/d ln V was 1 or more, another meta-GGA found no magnetic order in half, and typically differed by a factor of two in the rest."}, "notes": ["The remaining notes are on the crystal's structure and ground state.", "r²SCAN can give a metal moments that are too large, or that the real one lacks, and can choose the wrong order."], "caution": "The crystal's structure or ground state is in some doubt; see the notes after the results.", "values": {"log_moment_slope_with_log_volume": 0.24, "hydrostatic_bulk_modulus_GPa": 105}, "structure": {"cell": {"a": 3.222, "c": 17.566}, "sites": [["Sc", "1a", 0, 0, 0], ["Sc", "1d", 0.5, 0.5, 0.5], ["Sc", "2g", 0, 0, 0.1829], ["Sc", "2g", 0, 0, 0.3644], ["Rh", "2h", 0.5, 0.5, 0.0915], ["Rh", "2h", 0.5, 0.5, 0.2755]], "relaxed_in": "r²SCAN", "starting_structure": "a calculated one from the Alexandria database"}, "ground_state": {"method": "r²SCAN", "program": "dft", "energy_above_hull_meV_per_atom": 32, "magnetic_order": "ferromagnetic", "kind_of_order_is_decided_in_this_method": false}, "notes_on_the_results": {"notes": ["With 2% less and more volume (steps of 0.02 in ln V), and the shape and atoms relaxed, in the same magnetic order, the pressure changes by +2.22 and −1.99 GPa, which is a bulk modulus of 105 GPa. Each 1% of volume changes a by 0.23% and c by 0.54%.", "The integral of the spin density's size, which is 0.26 μB per atom, changes by −0.62% when squeezed and by +0.35% when stretched, so d ln m/d ln V is 0.24. The net moment changes by +0.003 and −0.003 μB per formula unit.", "The remaining notes are on the crystal's structure and ground state.", "The magnetic order is undecided, since the lowest states are too close to rank with confidence."]}, "run_times": {"this_property": ["r²SCAN relaxation in a fixed cell, 7 runs (10 atoms, 484 k-points, spin-polarised): from 34 s (1 step) to 66 s (3 steps) on 16 vCPUs (Intel Xeon), summing to 5.4 min."]}}